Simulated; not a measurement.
{"conductor": "NiSi2 (fluorite)", "boundary": "Σ51 (117)[1-10] symmetric tilt boundary", "disorientation_deg": 22.8, "series": ["The resistance of grain boundaries in NiSi2 (fluorite): symmetric tilt about [1-10]", "The resistance of the Σ51 (117)[1-10] symmetric tilt boundary in cubic conductors"], "method": "Landauer transmission at zero bias between two semi-infinite perfect crystals, from plane-wave PAW DFT in our DFT code, in r²SCAN, PBEsol and LAK (the meta-GGA of Lebeda, Aschebrock and Kümmel), all on one structure. The junction's potential comes from a slab of 216 atoms, with about 15 Å or more of each crystal, k-points that span 38 Å or more, a Gaussian smearing of 0.1 eV and no search for lower electronic states. The program then solved that slab again with Fermi–Dirac occupations at 300 K, on k-points that it chose for an error of 1% in the resistance (210 inequivalent ones in r²SCAN, where the table of runs counts the first run's). Each crystal's potential comes from a bulk run of its own. The plane waves fade out smoothly around 480 eV in r²SCAN, 360 eV in PBEsol and 570 eV in LAK. The conductance per area, G, is averaged over the electrons' energies at 300 K, with the atoms at rest, and is summed over 840 inequivalent k-points in r²SCAN, which the program refined. With G₁ and G₂ the perfect crystals' ballistic conductances, the specific resistance is 1/G − (1/G₁ + 1/G₂)/2, a formula that takes the arriving electrons' directions to be randomised. 1 fΩ m² is 10⁻¹⁵ Ω m².", "structure_found_by": "The clean boundary is flat, ordered and at 0 K. 3,309 trials on interatomic potentials, ranked by the learned potential PET-MAD, proposed its forms, at the crystal's own composition. r²SCAN relaxed the best in a periodic bicrystal, whose boundaries are about 13 Å apart, and this is the lowest that ended soundly, or the simplest that ties with it. It was then set between two perfect crystals at r²SCAN's lattice, which were held at the offset of that bicrystal's grains, and r²SCAN relaxed the 25 Å between them again, in a slab with about 7 Å or more of each.", "tests": "On 15 ordered grain boundaries in 11 conductors, 25 Å of each crystal in the slab changed the resistance by at most 0.5%. Relaxing a region about 10 Å thicker around each of those boundaries changed its resistance by at most 2%. As a second code, SIESTA with TBtrans repeated 200 of our smaller ordered boundaries in PBEsol, on the same structures and by the same formula. Of those, 95 had a guest, and 183 were drawn at random. It gave no result on 2 more. Our DFT code's whole resistance differed from SIESTA's by a median 1.3%, and by at most 20%.", "lab_check": "We found no usable measurement of the resistance of a boundary or fault in such a compound. On elemental metals' clean boundaries this method missed its lab check, as in earlier studies, since real polycrystals resisted up to several times as much.", "doubts": ["Some of these results are doubtful; see the notes after them."], "results": {"r²SCAN": {"specific_resistance_fOhm_m2": 5.61, "conductance_per_fOhm_m2": 0.1326, "perfect_crystal's_ballistic_conductance_per_fOhm_m2": 0.519, "percent_of_channels_reflected": 74.4, "program's_estimate_of_the_k_sum's_error_in_the_conductance_percent": 0.8}, "PBEsol": {"specific_resistance_fOhm_m2": 4.79, "conductance_per_fOhm_m2": 0.1518, "perfect_crystal's_ballistic_conductance_per_fOhm_m2": 0.556, "percent_of_channels_reflected": 72.7, "program's_estimate_of_the_k_sum's_error_in_the_conductance_percent": 0.8}, "LAK": {"specific_resistance_fOhm_m2": 5.98, "conductance_per_fOhm_m2": 0.1253, "perfect_crystal's_ballistic_conductance_per_fOhm_m2": 0.5, "percent_of_channels_reflected": 75.0, "program's_estimate_of_the_k_sum's_error_in_the_conductance_percent": 0.8}}, "range_across_methods_as_percent_of_their_mean": 21.9, "resistivity_that_one_such_boundary_across_a_line_every_10_nm_would_add_uOhm_cm": {"r²SCAN": 56.1, "PBEsol": 47.9, "LAK": 59.8}, "copper_calculated_likewise": {"boundary": "Σ5 (210)[001] symmetric tilt boundary", "specific_resistance_fOhm_m2": {"r²SCAN": 0.142, "PBEsol": 0.14, "LAK": 0.146}, "this_boundary's_over_that": {"r²SCAN": 40, "PBEsol": 34, "LAK": 41}}, "the_boundary": {"about": "In r²SCAN, for the clean boundary in the periodic bicrystal. A bond joins unlike atoms within 2.92 Å. An atom is disturbed if its neighbours lie, as a root mean square, over a tenth of the shortest bond from their places in either grain. The grains are distorted even in their middles, so the bicrystal's two boundaries interact. ", "lattice_constants_A": [5.386, 5.386, 5.386], "energy_J_m2": 0.923, "excess_volume_A3_per_A2": 0.56, "repeat's_area_A2": 51.8, "the_boundary's_plane_is": "no mirror or glide plane", "disturbed_atoms_per_nm2": 56.0, "net_bonds_missing_per_nm2": 15.4, "shortest_distances_A": {"bicrystal": {"Ni–Ni": 2.54, "Ni–Si": 2.21, "Si–Si": 2.32}, "bulk": {"Ni–Ni": 3.81, "Ni–Si": 2.33, "Si–Si": 2.69}}}, "its_electrons": {"method": "r²SCAN", "percent_reflected_at_0.15_eV_below_the_Fermi_level_at_it_and_0.15_eV_above": [70, 75, 77], "least_and_most_Bader_charge_e": {"between_the_crystals": {"Si": [0.09, 0.63], "Ni": [-1.07, -0.57]}, "in_the_lower_crystal": {"Si": 0.49, "Ni": -0.99}}}, "structure": {"repeat_in_the_plane_A": [[3.8085, 0.0, 0.0], [1.9043, 13.5992, 0.0]], "lower_crystal": {"fills_the_heights_below_A": 0.323, "vectors_A": [[-3.8085, 0.0, 0.0], [1.9043, -13.5992, 0.0], [0.0, 3.7331, 0.7542]], "atoms_A": [["Ni", 2.856, 8.639, 6.262], ["Si", 2.856, 10.239, 7.959], ["Si", 2.856, 13.439, 11.353]]}, "atoms_between_A": [["Si", 2.856, 0.106, 0.41], ["Si", 0.952, 1.972, 0.772], ["Ni", 2.856, 9.715, 0.989], ["Si", 2.856, 3.842, 1.143], ["Si", 0.952, 5.719, 1.533], ["Ni", 2.856, 13.453, 1.748], ["Si", 2.856, 7.581, 1.915], ["Si", 4.761, 9.461, 2.31], ["Ni", 0.952, 3.58, 2.446], ["Si", 2.856, 11.317, 2.687], ["Si", 4.761, 13.196, 3.074], ["Ni", 4.761, 7.321, 3.23], ["Si", 0.952, 1.468, 3.433], ["Si", 2.856, 3.314, 3.755], ["Ni", 4.761, 11.061, 4.02], ["Si", 0.952, 5.176, 4.137], ["Si", 2.856, 7.049, 4.541], ["Ni", 2.856, 1.229, 4.761], ["Si", 4.761, 8.916, 4.928], ["Si", 2.856, 10.802, 5.342], ["Ni", 2.856, 4.902, 5.417], ["Si", 4.761, 12.697, 5.694], ["Si", 0.952, 0.977, 6.094], ["Ni", 2.856, 8.632, 6.242], ["Si", 2.856, 2.816, 6.485], ["Si", 0.952, 4.626, 6.727], ["Ni", 2.856, 12.462, 6.995], ["Si", 2.856, 6.462, 7.158], ["Si", 4.761, 8.354, 7.531], ["Ni", 0.952, 2.575, 7.789], ["Si", 2.856, 10.311, 7.902], ["Si", 4.761, 12.212, 8.325], ["Ni", 0.952, 6.14, 8.411], ["Si", 0.952, 0.444, 8.771], ["Si", 2.856, 2.299, 9.173], ["Ni", 4.761, 10.064, 9.119], ["Si", 0.952, 4.077, 9.635], ["Si", 2.856, 5.836, 9.787], ["Ni", 2.856, 0.173, 10.005], ["Si", 4.761, 7.918, 9.97], ["Si", 2.856, 9.83, 10.551], ["Si", 4.761, 11.617, 10.89], ["Ni", 2.856, 3.729, 10.959], ["Ni", 2.856, 7.633, 11.1], ["Si", 0.952, 0.096, 11.556], ["Si", 2.856, 1.57, 12.154], ["Ni", 2.856, 11.46, 12.166], ["Si", 0.952, 4.481, 12.231], ["Si", 0.952, 6.847, 12.217], ["Si", 2.856, 7.768, 13.343], ["Si", 4.761, 11.711, 13.501], ["Ni", 2.856, 3.843, 13.496], ["Si", 2.856, 10.012, 13.948], ["Ni", 2.856, 0.294, 14.358], ["Si", 2.856, 5.909, 14.739], ["Si", 0.952, 4.148, 14.816], ["Ni", 4.761, 10.205, 15.285], ["Si", 2.856, 2.362, 15.263], ["Si", 0.952, 0.512, 15.595], ["Ni", 0.952, 6.142, 16.049], ["Si", 4.761, 12.331, 16.046], ["Si", 2.856, 10.339, 16.495], ["Si", 4.761, 8.402, 16.732], ["Ni", 0.952, 2.636, 16.663], ["Si", 2.856, 6.561, 17.241], ["Ni", 2.856, 12.521, 17.407], ["Si", 0.952, 4.687, 17.722], ["Si", 2.856, 2.893, 17.952], ["Ni", 2.856, 8.701, 18.162], ["Si", 0.952, 1.026, 18.309], ["Si", 4.761, 12.753, 18.699], ["Ni", 2.856, 4.985, 19.02], ["Si", 2.856, 10.86, 19.052], ["Si", 4.761, 8.968, 19.424], ["Ni", 2.856, 1.285, 19.649], ["Si", 2.856, 7.135, 19.862], ["Si", 0.952, 5.252, 20.276], ["Ni", 4.761, 11.113, 20.376], ["Si", 2.856, 3.373, 20.647], ["Si", 0.952, 1.526, 20.963], ["Ni", 4.761, 7.399, 21.176], ["Si", 4.761, 13.247, 21.318], ["Si", 2.856, 11.369, 21.703], ["Ni", 0.952, 3.637, 21.95], ["Si", 4.761, 9.529, 22.085], ["Si", 2.856, 7.65, 22.483], ["Ni", 2.856, 13.503, 22.642], ["Si", 0.952, 5.78, 22.857], ["Si", 2.856, 3.895, 23.249], ["Ni", 2.856, 9.781, 23.414], ["Si", 0.952, 2.024, 23.611], ["Si", 2.856, 0.159, 23.973], ["Ni", 2.856, 6.035, 24.167], ["Si", 2.856, 11.906, 24.357], ["Si", 4.761, 10.03, 24.742], ["Ni", 2.856, 2.288, 24.918]], "upper_crystal": {"fills_the_heights_above_A": 25.013, "vectors_A": [[3.8085, 0.0, 0.0], [-1.9043, 13.5992, 0.0], [0.0, -3.7331, 0.7542]], "atoms_A": [["Ni", 2.856, 4.96, 18.885], ["Si", 2.856, 3.36, 20.582], ["Si", 2.856, 0.16, 23.976]]}}, "notes_on_the_results": {"doubts": ["Few or none of the search's random starts led straight to this form, so a lower one may well exist.", "The bicrystal in which it was searched was distorted even in its grains' middles, so thicker grains may have another form.", "In the transmission's longer slab r²SCAN leaves a force of 0.12 eV/Å on a relaxed atom."]}, "run_times": ["r²SCAN relaxation between two leads, in our DFT code (152 atoms): 18 s on one H200.", "r²SCAN transmission in our DFT code (216 atoms): 814 s on one H200.", "PBEsol transmission in our DFT code (216 atoms): 562 s on one H200.", "LAK transmission in our DFT code (216 atoms): 3,031 s on one H200."]}